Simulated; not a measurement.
{"what": "The least recoil energy that knocks GeH₂ off a surface, as in sputtering and in the ion step of plasma atomic layer etching", "surface": "Si₀.₅Ge₀.₅(100)-(2×1), with one H on each dimer atom, then modified (added HF: 4 in the cell, or 3.3 per nm²)", "kick": "It's given to the group GeH₂, led by its Ge, along the outward normal.", "series": "Other records change the material, its ending, the modifier, its coverage, the kicked atoms or the angle.", "method": "Born–Oppenheimer molecular dynamics in plane-wave PAW DFT, with r²SCAN in VASP, a cutoff of 400 eV and no dipole correction. It has a shifted 2×2 mesh, Gaussian smearing of 0.08 eV, whose free energy it follows, and the PAW files F, Ge, H and Si.", "search": "The kicked atoms are given one common velocity, and the rest start still, at 0 K. Velocity Verlet moves them on VASP's forces, with no thermostat and a time step that keeps each move under about 0.1 Å. As bonds stretch, the electrons are solved again from spin-polarised starts, and a lower state is taken. A trial near the threshold then goes back to about where that state became the lower. The energy that it still gains is added to the outward motion of the kicked atoms and their ligands. A trial ends once the leading atom has turned back, or has come clear, with whatever it carries, by 2.5 Å more than the covalent radii's sum and at least 4 Å, or by 0.8 Å less once it's over the whole slab and pulled by under 0.2 eV/Å. One that does neither in 1.6 ps or 700 steps, or that nears the slab's next image, counts as not leaving. One that is clear counts as leaving if it has energy to spare. That is its kinetic energy along the normal, less the binding that remains and the numerical drift of the total energy, of which a hot molecule, or one with atoms that weren't kicked, is charged only its rise's share. The binding comes from the slab and the fragment calculated apart, each neutral and as it stands. Kicks are tried until one that takes it off and one that doesn't lie within 6%. That assumes that a stronger kick never does less, which can fail where the atom runs into others or can take them with it. Where that seemed likely, a weaker kick was tried too.", "limits": "This is one site and one direction, and counts only the first flight. What leaves is taken to be neutral, and the electrons stay in their lowest state that was found. Their total spin is free to change, which a real flight may be too quick for, and would then cost more. There are no vibrations, which would spread the threshold, and no spin–orbit coupling, which would lower it for a heavy open-shell atom. It isn't the ion energy at which sputtering begins, since an ion passes on only part of its energy, and that has to be turned outwards.", "check_against_measurements": "Three thresholds in r²SCAN were checked against electron-beam damage. A threshold's largest part is the energy to free an atom, which was checked by 24 elements' cohesive energies, without zero-point or spin–orbit terms. In r²SCAN those are a mean of 0.36 eV (6%) off, and the differences between elements 0.51 eV (25%), of which 94% have the right sign. The three thresholds meet the marks that were set beforehand, and those differences miss theirs, of 20%. Neither check has a surface of this sort, so it's unchecked.", "slab": "F₄Ge₂₈H₂₈Si₂₈, over 122 Å². The slab was cut from the bulk crystal, with 7 atomic layers and an H-capped back. The lowest 2 layers and their H are held. Of the surface before its modification: The alloy is one random arrangement, with each layer half Ge and every dimer Si–Ge, whereas Ge gathers at a real face. The modified layer is the lowest, in r²SCAN+rVV10 in our DFT code, of those that learned potentials proposed after 6,158 trial structures. A plasma leaves a layer that is less ordered, and often thicker. Its lattice is r²SCAN+rVV10's, from our DFT code. Its free atoms were relaxed in r²SCAN in VASP, to a largest force of 0.03 eV/Å.", "threshold_in_r²SCAN": {"eV": 6.2, "between_eV": [6.036, 6.368], "found": "as the middle of those two kicks, to within 2.7%", "the_Ge_leaves_just_above_it_as": "GeH₂", "ratio_to_the_frozen_removal_energy": 1.35}, "the_kicked_atoms": {"about": "In r²SCAN, before the kick. Bonds are judged by distance, up to 1.25 times the covalent radii's sum, but none is counted between a compound's cations, and only one for an H on a non-metal. Bader's charges scatter by about 0.1 e between like atoms, and divide a bond between the host's own atoms unreliably.", "kicked_mass_Da": 74.6, "depth_of_the_Ge_under_the_highest_atom_Å": 3.16, "bonds_to_the_rest_Å": {"Ge–Si": [2.37, 2.37]}, "bonds_within_the_group_Å": {"Ge–H": [1.53, 1.54]}, "Bader_charges_e": {"the_kicked_Ge": 0.33, "the_whole_group": -0.21, "mean_of_the_atoms_that_hold_it": {"Si": 0.55}}, "the_slab's_gap_on_these_k_points_eV": 1.88}, "frozen_removal_energy": {"about": "The energy to take the kicked atoms far away with every atom frozen, theirs and the slab's, as single points on the r²SCAN structure. The slab and the free atoms are each neutral, and each the lowest that a few starting spins led to. The other methods start from r²SCAN's electronic states, and only rVV10 has long-range dispersion. Nothing relaxes, so it's more than a desorption energy.", "eV": {"r²SCAN": 4.58, "r²SCAN+rVV10": 4.79, "PBEsol": 4.58, "RPBE": 3.75, "HSE06": 4.55}, "the_methods": "agree that it costs energy", "spread_eV": 1.04, "spread_%_of_r²SCAN's": 22.7, "moments_in_r²SCAN_μB": {"free GeH₂": 0, "the slab that is left": 0.0}}, "trials_in_r²SCAN": [{"kick_eV": 6.036, "outcome": "the Ge turned back", "after_fs": 266, "steps_calculated": 178, "highest_rise_of_the_group's_centre_Å": 2.27, "drift_of_the_total_energy_%_of_the_kick": 0.2}, {"kick_eV": 6.368, "outcome": "GeH₂ leaves", "after_fs": 680, "steps_calculated": 457, "highest_rise_of_the_group's_centre_Å": 5.21, "kinetic_energy_along_the_normal_eV": 0.06, "binding_that_remains_eV": -0.01, "spare_eV": 0.06, "drift_of_the_total_energy_%_of_the_kick": 0.6}, {"kick_eV": 6.718, "outcome": "GeH₂ leaves", "after_fs": 380, "steps_calculated": 280, "highest_rise_of_the_group's_centre_Å": 5.38, "kinetic_energy_along_the_normal_eV": 0.43, "binding_that_remains_eV": 0.01, "spare_eV": 0.41, "drift_of_the_total_energy_%_of_the_kick": 0.3}], "the_slowest_flight_that_left": {"about": "In r²SCAN, after the kick of 6.368 eV. The rise, the kinetic energy and the pull are along the normal, for the centre of mass of the kicked atoms with any ligands that hung on them, less any that have broken away. Their moment is that within the PAW spheres, which hold only part of it.", "columns": ["fs", "rise_Å", "kinetic_energy_eV", "the_cell's_potential_energy_eV", "pull_back_eV_per_Å", "moment_μB"], "rows": [[13.3, 0.53, 5.47, 0.82, 2.91, 0.0], [28.3, 1.04, 3.75, 2.23, 3.54, 0.0], [46.3, 1.53, 2.03, 3.65, 3.49, 0.0], [74.8, 2.01, 0.5, 4.98, 2.32, 0.0], [141.7, 2.5, 0.18, 4.38, 0.06, 0.0], [222.34, 3.0, 0.14, 4.37, 0.01, 0.0], [309.34, 3.5, 0.11, 4.57, 0.03, 0.0], [405.34, 4.0, 0.1, 4.7, 0.04, 0.0], [510.34, 4.5, 0.08, 4.52, 0.03, 0.0], [627.34, 5.0, 0.06, 4.66, 0.02, 0.0]], "hardest_pull_eV_per_Å": 3.56, "at_a_rise_of_Å": 1.18, "as_GeH₂_comes_clear": {"angle_from_the_normal_deg": 29, "kinetic_energy_of_its_sideways_motion_eV": 0.02, "kinetic_energy_of_its_rotation_and_vibration_eV": 0.02, "kinetic_energy_of_the_slab_eV": 1.56, "largest_move_of_an_atom_of_the_slab_Å": 2.11}}, "tests_of_the_method": {"The frozen removal energy in r²SCAN on a Γ-centred 3×3 mesh": {"eV": 4.58, "difference_eV": 0.0, "difference_%": 0.0}}, "structure": {"about": "In Å, with atoms counted from 0.", "cell": [[11.067, 0.0, 0.0], [0.0, 11.067, 0.0], [0.0, 0.0, 26.4]], "symbols": ["Si", "Si", "Ge", "Si", "Ge", "Si", "Ge", "Ge", "Ge", "Si", "Ge", "Si", "Si", "Si", "Ge", "Ge", "H", "H", "H", "H", "H", "H", "H", "H", "H", "H", "H", "H", "H", "H", "H", "H", "Si", "Ge", "Ge", "Si", "Ge", "Si", "Si", "Ge", "Si", "Ge", "Si", "Ge", "Si", "Ge", "Ge", "Si", "Ge", "Si", "Si", "Ge", "Si", "Ge", "Ge", "Si", "Ge", "Si", "Si", "Ge", "Ge", "Ge", "Si", "Si", "Si", "Ge", "Si", "Ge", "Si", "Ge", "Si", "Ge", "H", "H", "H", "F", "H", "F", "H", "H", "H", "F", "H", "H", "H", "H", "F", "H"], "positions": [[8.3, 5.533, 2.959], [0.0, 8.3, 2.959], [8.3, 0.0, 2.959], [0.0, 2.767, 2.959], [2.767, 5.533, 2.959], [5.533, 8.3, 2.959], [2.767, 0.0, 2.959], [5.533, 2.767, 2.959], [9.683, 4.15, 4.343], [1.383, 6.917, 4.343], [9.683, 9.683, 4.343], [1.383, 1.383, 4.343], [4.15, 4.15, 4.343], [6.917, 6.917, 4.343], [4.15, 9.683, 4.343], [6.917, 1.383, 4.343], [7.483, 4.721, 2.046], [9.133, 6.326, 2.044], [0.831, 9.102, 2.049], [10.237, 7.505, 2.044], [7.467, 10.225, 2.018], [9.121, 0.841, 2.006], [10.257, 1.954, 2.036], [0.807, 3.582, 2.037], [3.584, 6.371, 2.0], [1.93, 4.685, 2.029], [6.342, 9.119, 2.042], [4.724, 7.488, 2.036], [1.928, 10.234, 2.017], [3.598, 0.842, 2.015], [6.372, 3.599, 2.017], [4.704, 1.916, 2.021], [0.029, 5.539, 5.702], [2.723, 8.288, 5.751], [11.074, 0.024, 5.764], [2.746, 2.793, 5.669], [5.547, 5.533, 5.726], [8.275, 8.277, 5.695], [5.532, 11.067, 5.706], [8.334, 2.753, 5.789], [1.375, 4.147, 7.052], [4.147, 6.92, 7.184], [1.362, 9.681, 7.126], [4.135, 1.393, 7.046], [6.967, 4.191, 7.099], [9.663, 6.896, 7.083], [6.891, 9.662, 7.093], [9.73, 1.398, 7.194], [2.73, 5.464, 8.551], [5.523, 8.324, 8.559], [2.76, 11.03, 8.401], [5.585, 2.821, 8.427], [8.28, 5.533, 8.501], [11.026, 8.317, 8.528], [8.31, 11.047, 8.53], [0.095, 2.775, 8.473], [4.193, 4.085, 9.951], [6.873, 6.876, 9.843], [4.122, 9.758, 9.846], [6.86, 1.374, 9.91], [9.737, 4.15, 9.852], [1.371, 6.937, 9.961], [9.58, 9.606, 9.927], [1.52, 1.397, 9.772], [5.394, 5.697, 11.21], [8.079, 8.345, 11.25], [5.009, 0.457, 11.115], [8.328, 2.753, 11.274], [11.128, 5.459, 11.275], [2.535, 8.647, 11.245], [-1.649, 12.624, 13.009], [3.285, 2.19, 11.173], [10.373, 10.421, 10.876], [7.457, 3.726, 12.093], [5.37, 11.12, 12.502], [-0.071, 12.497, 12.889], [8.784, 7.627, 12.408], [-1.919, 13.327, 14.406], [1.449, 9.692, 11.576], [7.042, 9.311, 11.853], [0.612, 11.65, 10.605], [-2.202, 11.138, 13.144], [10.376, 6.095, 12.384], [2.874, 2.496, 12.619], [4.397, 6.691, 11.673], [3.102, 8.163, 12.587], [12.145, 4.424, 11.996], [6.041, 5.151, 12.427]], "held_atoms": [0, 1, 2, 3, 4, 5, 6, 7, 8, 9, 10, 11, 12, 13, 14, 15, 16, 17, 18, 19, 20, 21, 22, 23, 24, 25, 26, 27, 28, 29, 30, 31], "kicked_atoms": [65, 76, 79], "direction_of_the_kick": [0, 0, 1], "moves_of_over_0.2_Å_by_the_end_of_the_trial_at_6.368_eV": {"Ge 41": [0.13, -0.05, 0.16], "Si 44": [-0.24, -0.14, -0.05], "Si 52": [-0.16, -0.05, -0.16], "Ge 53": [-0.14, -0.13, 0.06], "Ge 56": [0.15, 0.32, 0.13], "Si 57": [0.41, 0.32, -0.19], "Ge 59": [0.19, -0.01, 0.16], "Si 62": [-0.52, -0.55, -0.15], "Si 64": [0.21, 0.42, -0.02], "Ge 65": [0.22, -1.25, 5.25], "Ge 67": [-0.14, 0.41, 0.09], "Si 70": [-0.29, 0.75, 0.34], "H 72": [-1.11, -1.17, 0.36], "H 73": [-0.38, 0.41, -0.29], "F 75": [-0.83, -0.25, 0.03], "H 76": [0.59, -1.57, 3.56], "F 77": [0.71, 1.11, -0.11], "H 78": [0.19, 0.0, 0.15], "H 79": [2.18, -0.94, 4.5], "H 80": [0.07, 0.17, 0.13], "F 81": [-0.78, 1.56, 1.18], "H 84": [0.12, 0.42, -0.52], "F 86": [-0.25, -0.15, -0.34], "H 87": [-0.2, 0.61, 0.19]}}, "run_times": ["r²SCAN relaxation in VASP (88 atoms): 722 s on 32 vCPUs (AMD EPYC).", "single point in VASP (r²SCAN), 6 runs (85 to 88 atoms): 68 to 913 s each on 32 vCPUs (AMD EPYC, Intel Xeon).", "single points of a free atom or molecule in VASP, in several spin states (r²SCAN), 3 runs (3 atoms): 41 to 49 s each on 16 vCPUs (AMD EPYC, Intel Xeon).", "a leg of a r²SCAN trajectory in VASP, 9 runs (88 atoms): 2,997 to 4,962 s each on 32 vCPUs (AMD EPYC, Intel Xeon).", "single points in VASP (r²SCAN, r²SCAN+rVV10, PBEsol, RPBE), 2 runs (85 to 88 atoms): 142 to 550 s each on 32 vCPUs (AMD EPYC, Intel Xeon).", "single points of a free atom or molecule in VASP, in several spin states (r²SCAN, r²SCAN+rVV10, PBEsol, RPBE) (3 atoms): 80 s on 16 vCPUs (AMD EPYC).", "r²SCAN single point in VASP, with Bader's charges by critic2 (88 atoms): 105 s on 32 vCPUs (Intel Xeon).", "single points in VASP (r²SCAN, HSE06), 2 runs (85 to 88 atoms): 1,118 to 2,346 s each on 32 vCPUs (Intel Xeon).", "single points of a free atom or molecule in VASP, in several spin states (r²SCAN, HSE06) (3 atoms): 87 s on 16 vCPUs (AMD EPYC)."]}